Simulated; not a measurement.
{"material": "amorphous Ta₀.₇Ti₀.₃O₂.₃₅ on 4H-SiC", "family": "amorphous insulators on GaN and silicon carbide", "design": {"channel": "4H-SiC", "host": "Ta", "guest": "Ti", "share": 0.3, "nitrogen": 0}, "what": "one cell of amorphous Ta₀.₇Ti₀.₃O₂.₃₅", "formula": "Ta20Ti9O68", "method": "Quenched from the melt with the learned potential PET-MAD, which also gave the vibrations, and relaxed with its cell in r²SCAN (our DFT code). The gap with vibrations is from one snapshot, so its difference from the gap at rest is noisy. A gap is at Γ. It passes over one filled level for every 20 anions, and up to as many empty ones that are spread over fewer than ten atoms. The optical permittivity is from r²SCAN in VASP.", "check_against_measurements": {"summary": "Barriers for holes were compared with 18 photoemission values from three groups, mostly of simple oxides on GaN. A change of insulator within one group's values was 0.63 eV off, against 1.03 eV for predicting no change, but among the metal oxides alone it was hardly better than predicting no change. Barriers for electrons failed the same check (1.6 eV off, no better than no change), and oxynitrides, the interface's own dipole and the other properties are unchecked.", "properties": {"barrier for holes": {"bar": "missed, with an error in a change of 0.63 eV, where 0.5 was allowed and predicting no change gives 1.03", "least_change_taken_as_resolved": "0.65 eV"}}, "failed": {"barrier for electrons": "an error in a change of 1.63 eV, against a bar of 0.50 and 1.60 for predicting no change"}}, "known_limit": "Against 12 measured cases on GaN and SiC, ten of this method's conduction edges were within about 0.8 eV, as often high as low. MgO's was about 3 eV too low, and that of an oxide of Al and Ti 1.5 eV too high. So a change in the barrier for electrons between insulators was no better than predicting none.", "caveats": ["By our own rule, a cell is partly crystallised if its cations' strongest Bragg peak is over half a perfect crystal's. Glassy ones have 0.15 to 0.4 of it, and some lie between.", "The hybrid's gaps of these glasses can miss those of real films by about 2 eV either way. Silica's is 9.9 eV against a measured 8.9 (Afanas'ev and Stesmans, 2000), and MgO's barriers on GaN are 2.3 eV for holes and 0.1 for electrons, against a measured 1.2 and 2.8 (Supardan and colleagues, 2019)."], "quench_ps": 13.8, "partly_crystallised": false, "density_g_cm3": 5.968, "optical_permittivity_zz": 4.172, "gap_ev": {"r2scan": 3.802, "hse06": 4.863, "dielectric_dependent_pbe0": 5.531, "dielectric_dependent_pbe0_with_vibrations": 5.126}, "cations": {"Ta": {"anions_around": 5.7, "median_bond_angstrom": 1.942}, "Ti": {"anions_around": 5.222, "median_bond_angstrom": 1.922}}, "largest_force_left_ev_angstrom": 0.042, "structure_from_learned_potential": {"lattice_angstrom": [[11.279, 0.0, 0.0], [0.0, 11.279, 0.0], [0.0, 0.0, 11.279]], "sites_fractional": [["O", 0.361, 0.7455, 0.5927], ["Ta", 0.4166, 0.5757, 0.5727], ["Ta", 0.6655, 0.3741, 0.9844], ["Ta", 0.8911, 0.1362, 0.4134], ["O", 0.0197, 0.2895, 0.8721], ["O", 0.0646, 0.1793, 0.4594], ["O", 0.8136, 0.3125, 0.6933], ["Ta", 0.7172, 0.1767, 0.7131], ["O", 0.3163, 0.2194, 0.393], ["Ti", 0.8713, 0.948, 0.8866], ["O", 0.2381, 0.9102, 0.7419], ["O", 0.6527, 0.9402, 0.1958], ["Ta", 0.714, 0.0843, 0.1275], ["O", 0.6544, 0.2462, 0.8475], ["O", 0.1053, 0.856, 0.1798], ["O", 0.0288, 0.982, 0.8752], ["O", 0.5332, 0.6105, 0.2306], ["Ti", 0.1852, 0.4173, 0.6908], ["O", 0.8982, 0.7883, 0.8145], ["O", 0.2146, 0.0182, 0.3348], ["O", 0.9658, 0.738, 0.3082], ["Ta", 0.9759, 0.7228, 0.1256], ["O", 0.5893, 0.04, 0.9996], ["Ti", 0.2218, 0.1106, 0.4834], ["O", 0.4534, 0.823, 0.9083], ["Ti", 0.3929, 0.6702, 0.2785], ["Ta", 0.5356, 0.0429, 0.5504], ["O", 0.2175, 0.1601, 0.6524], ["O", 0.6114, 0.0029, 0.7144], ["O", 0.6978, 0.469, 0.1289], ["O", 0.6667, 0.2432, 0.0897], ["O", 0.7982, 0.1249, 0.2711], ["O", 0.5997, 0.8788, 0.5184], ["O", 0.0248, 0.3418, 0.1224], ["Ti", 0.5903, 0.888, 0.334], ["Ti", 0.4029, 0.4676, 0.8464], ["O", 0.8188, 0.0591, 0.7862], ["O", 0.4296, 0.4193, 0.501], ["O", 0.8195, 0.3909, 0.9205], ["Ta", 0.3073, 0.3835, 0.3919], ["O", 0.1312, 0.3892, 0.3299], ["O", 0.2954, 0.3578, 0.7915], ["O", 0.7918, 0.5337, 0.3515], ["Ta", 0.0265, 0.6683, 0.8275], ["Ta", 0.1528, 0.4404, 0.1668], ["Ti", 0.1025, 0.2511, 0.0052], ["Ta", 0.1045, 0.9, 0.3497], ["O", 0.1638, 0.7665, 0.4365], ["O", 0.2207, 0.359, 0.0315], ["Ta", 0.5551, 0.9524, 0.8706], ["O", 0.7021, 0.8495, 0.8953], ["O", 0.954, 0.6352, 0.9832], ["O", 0.2614, 0.5488, 0.6536], ["O", 0.0122, 0.5293, 0.4746], ["O", 0.3748, 0.0325, 0.5538], ["Ti", 0.0345, 0.3554, 0.4748], ["Ti", 0.6693, 0.7354, 0.5339], ["O", 0.8931, 0.3075, 0.4163], ["O", 0.952, 0.8657, 0.0388], ["O", 0.8285, 0.0467, 0.0223], ["O", 0.672, 0.5727, 0.9181], ["O", 0.4845, 0.5222, 0.719], ["O", 0.0795, 0.5068, 0.8046], ["Ta", 0.9233, 0.3995, 0.7882], ["O", 0.9614, 0.9798, 0.3774], ["Ta", 0.2645, 0.069, 0.7807], ["O", 0.8068, 0.6959, 0.146], ["O", 0.4229, 0.0593, 0.822], ["O", 0.0222, 0.3655, 0.642], ["O", 0.261, 0.9184, 0.0091], ["O", 0.2031, 0.3712, 0.5296], ["O", 0.8714, 0.572, 0.7709], ["O", 0.194, 0.1239, 0.92], ["O", 0.5647, 0.0461, 0.3871], ["O", 0.6546, 0.7111, 0.6996], ["O", 0.0926, 0.7262, 0.6789], ["Ta", 0.6989, 0.5995, 0.227], ["Ta", 0.744, 0.6868, 0.832], ["Ta", 0.9046, 0.6347, 0.4226], ["O", 0.4469, 0.816, 0.3186], ["O", 0.0951, 0.5965, 0.1593], ["O", 0.1457, 0.9597, 0.5328], ["O", 0.5041, 0.4027, 0.9522], ["O", 0.8009, 0.1094, 0.5437], ["O", 0.5863, 0.1946, 0.6017], ["O", 0.3221, 0.7071, 0.1333], ["Ta", 0.1033, 0.9695, 0.0283], ["Ta", 0.3126, 0.7538, 0.9771], ["O", 0.8365, 0.7122, 0.5485], ["Ta", 0.209, 0.813, 0.5987], ["O", 0.5651, 0.621, 0.5035], ["O", 0.0757, 0.1095, 0.1054], ["O", 0.3401, 0.6011, 0.911], ["O", 0.3181, 0.4413, 0.23], ["O", 0.1492, 0.7391, 0.9218], ["O", 0.3321, 0.5901, 0.4053], ["O", 0.6929, 0.7495, 0.355]]}, "structure_after_r2scan": {"lattice_angstrom": [[11.652, -0.003, -0.171], [-0.003, 11.004, 0.182], [-0.171, 0.182, 11.154]], "sites_fractional": [["O", 0.3799, 0.7549, 0.5822], ["Ta", 0.425, 0.583, 0.566], ["Ta", 0.6675, 0.3846, 0.9762], ["Ta", 0.899, 0.1283, 0.414], ["O", 0.0083, 0.2841, 0.8827], ["O", 0.0714, 0.1707, 0.4715], ["O", 0.8168, 0.3214, 0.6829], ["Ta", 0.7155, 0.1883, 0.7047], ["O", 0.3064, 0.2188, 0.4017], ["Ti", 0.8776, 0.9585, 0.8826], ["O", 0.2558, 0.8626, 0.765], ["O", 0.6566, 0.9411, 0.1899], ["Ta", 0.7213, 0.0878, 0.1216], ["O", 0.6527, 0.2599, 0.8339], ["O", 0.1078, 0.8536, 0.1842], ["O", 0.0336, 0.9884, 0.875], ["O", 0.5355, 0.6067, 0.2243], ["Ti", 0.1776, 0.4431, 0.6895], ["O", 0.8922, 0.8011, 0.8098], ["O", 0.2127, 0.0096, 0.3438], ["O", 0.9674, 0.7328, 0.3101], ["Ta", 0.9667, 0.723, 0.1252], ["O", 0.5954, 0.0469, 0.9919], ["Ti", 0.2284, 0.0939, 0.4937], ["O", 0.4569, 0.8203, 0.9172], ["Ti", 0.3992, 0.6706, 0.2615], ["Ta", 0.5397, 0.0518, 0.5383], ["O", 0.2188, 0.1176, 0.6681], ["O", 0.6057, 0.0157, 0.7136], ["O", 0.7011, 0.4737, 0.1265], ["O", 0.6724, 0.249, 0.0889], ["O", 0.8116, 0.116, 0.2669], ["O", 0.6051, 0.8863, 0.5118], ["O", 0.0295, 0.3367, 0.1325], ["Ti", 0.5863, 0.895, 0.325], ["Ti", 0.3989, 0.4651, 0.8484], ["O", 0.8183, 0.0672, 0.7767], ["O", 0.4234, 0.4173, 0.5106], ["O", 0.8185, 0.3885, 0.9156], ["Ta", 0.3024, 0.3853, 0.3988], ["O", 0.1306, 0.3975, 0.3395], ["O", 0.2849, 0.3698, 0.7835], ["O", 0.7928, 0.5328, 0.3565], ["Ta", 0.0176, 0.6765, 0.8295], ["Ta", 0.1486, 0.4429, 0.1694], ["Ti", 0.1036, 0.2514, 0.0087], ["Ta", 0.1073, 0.885, 0.3604], ["O", 0.1595, 0.7399, 0.4445], ["O", 0.2111, 0.3719, 0.0289], ["Ta", 0.5569, 0.9523, 0.8698], ["O", 0.7006, 0.8499, 0.898], ["O", 0.926, 0.6424, 0.9827], ["O", 0.2508, 0.586, 0.6379], ["O", 0.0077, 0.5231, 0.4952], ["O", 0.3856, 0.04, 0.5453], ["Ti", 0.0425, 0.3436, 0.4835], ["Ti", 0.6738, 0.7378, 0.5287], ["O", 0.9057, 0.303, 0.4142], ["O", 0.9515, 0.8743, 0.0409], ["O", 0.8292, 0.0562, 0.0138], ["O", 0.6715, 0.5672, 0.9125], ["O", 0.4749, 0.5264, 0.7225], ["O", 0.0715, 0.511, 0.8101], ["Ta", 0.9234, 0.4007, 0.7882], ["O", 0.9721, 0.9672, 0.3922], ["Ta", 0.2569, 0.0351, 0.8089], ["O", 0.8019, 0.7041, 0.1521], ["O", 0.4131, 0.0473, 0.8273], ["O", 0.0328, 0.3552, 0.6546], ["O", 0.2554, 0.9247, 0.9921], ["O", 0.2052, 0.3781, 0.5411], ["O", 0.8688, 0.5764, 0.7693], ["O", 0.1947, 0.1311, 0.9313], ["O", 0.5583, 0.0558, 0.3711], ["O", 0.6622, 0.7177, 0.6982], ["O", 0.0771, 0.7297, 0.6835], ["Ta", 0.6981, 0.6009, 0.2288], ["Ta", 0.7478, 0.6912, 0.8353], ["Ta", 0.9062, 0.6295, 0.4295], ["O", 0.4485, 0.8201, 0.3001], ["O", 0.0854, 0.599, 0.1535], ["O", 0.1657, 0.9325, 0.5421], ["O", 0.5044, 0.4004, 0.9536], ["O", 0.8025, 0.1046, 0.5353], ["O", 0.5963, 0.2068, 0.5804], ["O", 0.3219, 0.7053, 0.1151], ["Ta", 0.1031, 0.9693, 0.0366], ["Ta", 0.3074, 0.7569, 0.9557], ["O", 0.834, 0.7152, 0.5447], ["Ta", 0.2194, 0.7763, 0.6069], ["O", 0.5713, 0.6155, 0.5077], ["O", 0.0743, 0.1074, 0.1145], ["O", 0.3266, 0.6021, 0.8926], ["O", 0.3108, 0.4388, 0.2326], ["O", 0.1336, 0.7359, 0.9351], ["O", 0.3436, 0.5961, 0.397], ["O", 0.683, 0.751, 0.3527]]}, "run_times": ["r²SCAN and HSE06 on the channel's crystal in our DFT code (8 atoms): 8 s on 16 vCPUs (Intel Xeon).", "melt, quench and vibrations of the glass with PET-MAD, 6 runs (97 atoms): 1,392 to 2,177 s each on 4 vCPUs (AMD EPYC).", "r²SCAN relaxation of the glass in our DFT code, 6 runs (97 atoms): 193 to 1,051 s each on 16 vCPUs (AMD EPYC, Intel Xeon).", "levels of the glass in our DFT code, once with HSE06 and twice with dielectric-dependent PBE0, 6 runs (97 atoms): 262 to 552 s each on 16 vCPUs (AMD EPYC, Intel Xeon).", "melt and quench of the insulator on the channel with PET-MAD, 10 runs (274 atoms): 732 to 4,322 s each on 16 vCPUs (AMD EPYC, Intel Xeon).", "r²SCAN relaxation of the stack in our DFT code, 10 runs (370 atoms): 212 to 464 s each on 16 vCPUs (AMD EPYC)."]}